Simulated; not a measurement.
{"formula": "Cu2Sc2Ge4O13", "space_group": "P2_1/m", "property": "dielectric response", "method": {"name": "r²SCAN finite displacements for the vibrations and the Born charges, by forces and Berry phases, and HSE06 perturbation theory for the electronic permittivity, at 0 K, in its magnetic order", "program": "dft", "known_error": "In our tests of this method on magnetic insulators in which HSE06 gave a value, most of them with a U, the electronic permittivity was typically 5% from the measured one (12 crystals, whose mean errors reached 10%), and the static one typically 7% (15, many measured at room temperature, whose mean errors reached 21%)."}, "notes": ["Perturbation theory here doesn't take r²SCAN with spin, so the electronic permittivity is HSE06's, on the same structure.", "The indices and the reflectance, at normal incidence, hold well below the gap and above the vibrations, and the polarisability is by Clausius and Mossotti's relation. A single permittivity is a mean over directions, and the single index and the reflectance follow from the mean electronic permittivity. The principal indices are listed lowest first, and the birefringence is their spread.", "Tensors have x along a and y in the plane of a and b, and a Born tensor is that of the atom at its site's listed position, with a row for each direction of the field. An element's sites are numbered in the structure's order.", "The listed frequencies are harmonic, at Γ and transverse, with each degenerate set given once. Stability away from Γ wasn't calculated.", "The remaining notes are on the crystal's structure and ground state.", "r²SCAN can choose the wrong magnetic order, or give one to a crystal that really has none."], "caution": "The crystal's structure or ground state is in some doubt; see the notes after the results.", "values": {"static_permittivity": 8.34, "electronic_permittivity": 3.34, "ionic_permittivity": 5.0, "refractive_index": 1.83, "principal_refractive_indices": [1.786, 1.804, 1.887], "birefringence": 0.1, "reflectance_below_the_gap": 0.085, "electronic_polarisability_Å3_per_formula_unit": 27.5, "static_permittivity_tensor": [[7.66, 0, -0.56], [0, 8.89, 0], [-0.56, 0, 8.47]], "electronic_permittivity_tensor": [[3.19, 0, -0.01], [0, 3.26, 0], [-0.01, 0, 3.56]], "born_charges_e": [{"site": "Cu", "mean": 1.78, "tensor": [[1.63, -0.16, 0.02], [-0.56, 1.44, -0.05], [0.05, -0.01, 2.26]]}, {"site": "Sc", "mean": 3.89, "tensor": [[3.3, -0.27, 0.07], [-0.01, 3.82, -0.1], [-0.13, -0.01, 4.56]]}, {"site": "Ge1", "mean": 3.85, "tensor": [[3.8, 0, -0.39], [0, 3.42, 0], [0.2, 0, 4.32]]}, {"site": "Ge2", "mean": 3.45, "tensor": [[3.63, 0, 0.43], [0, 3.23, 0], [0.09, 0, 3.49]]}, {"site": "Ge3", "mean": 3.23, "tensor": [[2.92, 0, -0.04], [0, 3.7, 0], [0, 0, 3.08]]}, {"site": "Ge4", "mean": 3.53, "tensor": [[3.26, 0, -0.35], [0, 3.87, 0], [-0.32, 0, 3.46]]}, {"site": "O1", "mean": -2.27, "tensor": [[-2.58, 0, -0.83], [0, -2.13, 0], [-0.8, 0, -2.12]]}, {"site": "O2", "mean": -1.75, "tensor": [[-1.61, 0, -0.29], [0, -1.28, 0], [-0.07, 0, -2.36]]}, {"site": "O3", "mean": -1.79, "tensor": [[-1.59, 0, 0.18], [0, -1.39, 0], [0.01, 0, -2.39]]}, {"site": "O4", "mean": -2.05, "tensor": [[-1.87, 0, 1.16], [0, -1.27, 0], [1.03, 0, -3.0]]}, {"site": "O5", "mean": -2.26, "tensor": [[-2.41, 0, -0.73], [0, -2.18, 0], [-0.83, 0, -2.19]]}, {"site": "O6", "mean": -1.99, "tensor": [[-1.54, -0.61, 0.03], [-0.84, -2.35, -0.32], [0.06, -0.21, -2.08]]}, {"site": "O7", "mean": -1.54, "tensor": [[-1.39, -0.48, 0.01], [-0.76, -1.88, 0], [-0.03, 0.01, -1.36]]}, {"site": "O8", "mean": -2.22, "tensor": [[-1.94, -0.76, 0.18], [-0.69, -2.27, -0.52], [0.24, -0.43, -2.44]]}, {"site": "O9", "mean": -1.89, "tensor": [[-1.83, -0.48, 0.13], [-0.73, -1.76, -0.12], [0.15, -0.21, -2.07]]}], "infrared_active_frequencies_cm-1": [45, 87, 94, 105, 121, 128, 137, 139, 154, 157, 167, 176, 193, 194, 198, 209, 223, 232, 242, 253, 254, 265, 274, 284, 294, 303, 317, 326, 328, 348, 351, 354, 357, 370, 393, 403, 415, 415, 446, 467, 477, 528, 554, 557, 577, 595, 607, 712, 723, 733, 736, 738, 768, 786, 798, 808, 810, 837, 843, 995], "permittivity_that_each_adds": [0.03, 0.03, 0.03, 0.1, 0.02, 0.12, 0.07, 0.03, 0.04, 0.01, 0.11, 0.0, 0.01, 0.0, 0.02, 0.02, 0.21, 0.42, 0.04, 0.0, 0.17, 0.08, 0.04, 0.11, 0.22, 0.01, 0.26, 0.04, 0.04, 0.09, 0.14, 0.0, 0.13, 0.08, 0.34, 0.01, 0.07, 0.02, 0.23, 0.0, 0.71, 0.0, 0.02, 0.05, 0.02, 0.02, 0.05, 0.05, 0.23, 0.05, 0.07, 0.19, 0.08, 0.0, 0.01, 0.02, 0.01, 0.01, 0.01, 0.04], "other_optical_frequencies_cm-1": [79, 82, 95, 102, 113, 122, 126, 141, 144, 151, 156, 169, 172, 189, 194, 196, 200, 204, 231, 237, 238, 246, 249, 259, 271, 284, 287, 300, 312, 324, 332, 333, 338, 353, 363, 370, 379, 381, 412, 426, 428, 448, 473, 482, 486, 514, 550, 568, 594, 602, 717, 743, 751, 782, 787, 789, 811, 824, 831, 838, 852, 853, 1000], "highest_polar_longitudinal_frequency_cm-1": 1020}, "structure": {"cell": {"a": 4.909, "b": 8.733, "c": 12.343, "beta": 95.83}, "sites": [["Cu", "4f", 0.0473, 0.0028, 0.1233], ["Sc", "4f", 0.0472, 0.5607, 0.3723], ["Ge", "2e", 0.3997, 0.25, 0.4856], ["Ge", "2e", 0.5048, 0.25, 0.7682], ["Ge", "2e", 0.6052, 0.25, 0.0071], ["Ge", "2e", 0.6698, 0.25, 0.2473], ["O", "2e", 0.209, 0.25, 0.6773], ["O", "2e", 0.3595, 0.25, 0.894], ["O", "2e", 0.44, 0.25, 0.1269], ["O", "2e", 0.4513, 0.25, 0.3475], ["O", "2e", 0.7111, 0.25, 0.5671], ["O", "4f", 0.1271, 0.585, 0.7495], ["O", "4f", 0.1944, 0.5848, 0.9958], ["O", "4f", 0.21, 0.0821, 0.4959], ["O", "4f", 0.2894, 0.5871, 0.2403]], "relaxed_in": "r²SCAN", "starting_structure": "a measured one from the Crystallography Open Database"}, "ground_state": {"method": "r²SCAN", "program": "dft", "energy_above_hull_meV_per_atom": 16, "magnetic_order": "antiferromagnetic"}, "notes_on_the_results": {"notes": ["Of the 5.00 that the ions add to the mean permittivity, 0.71 comes from the vibration at 477 cm⁻¹ (kinetic energy 80% O) and 0.42 from that at 232 cm⁻¹ (52% O, 31% Ge and 11% Cu). The lowest vibration that adds 0.1 or more is at 105 cm⁻¹ (54% O and 35% Cu), and adds 0.10. The polar vibrations' mean frequency, weighted by what each adds and taken over inverse squares, is 270 cm⁻¹. That leaves out those under 105 cm⁻¹, which together add only 0.10.", "The lowest optical vibration's kinetic energy is 60% Cu and 31% O, and the highest one's 93% O.", "The structure's symmetry forbids piezoelectricity.", "For comparison, the crystal was relaxed again and calculated wholly in PBEsol, with a U of 7 eV on Cu. Its volume there is 0.2% smaller. Its gap on the k-mesh is then 2.33 eV. That gives a mean electronic permittivity of 3.93 and a static one of 9.50, with the lowest vibration at 34 cm⁻¹. That relaxation, and any run in PBEsol with phonons or Berry phases, count in this record's times, but not in its values.", "The remaining notes are on the crystal's structure and ground state.", "Without a U, the gap in r²SCAN of a compound with moments on an open d shell can be several times too narrow."]}, "run_times": {"this_property": ["r²SCAN finite-difference Γ-point phonons with their ground state (42 atoms, 36 k-points, spin-polarised): 51 min on 16 vCPUs (AMD EPYC).", "r²SCAN single point with Berry-phase polarisation, 73 runs (42 atoms, 72 k-points, spin-polarised): 47 s to 4.9 min each on 16 vCPUs, summing to 2.3 h.", "HSE06 single point (42 atoms, 8 k-points, spin-polarised): 2.9 min on 16 vCPUs (Intel Xeon).", "HSE06 DFPT permittivity and Born charges with their ground state (42 atoms, 8 k-points, further k-points of its own for the field's response, spin-polarised): 14 min on 32 vCPUs (Intel Xeon).", "PBEsol+U single point, 3 runs (42 atoms, spin-polarised): from 18 s (20 k-points) to 58 s (72 k-points) on 16 vCPUs (AMD EPYC), summing to 94 s.", "PBEsol+U search for the lowest filling of the orbitals (42 atoms, 6 k-points, spin-polarised, light settings): 1.8 min on 4 vCPUs (AMD EPYC).", "PBEsol+U relaxation (42 atoms, 20 k-points, spin-polarised, 6 steps): 43 s on 16 vCPUs (AMD EPYC).", "PBEsol+U single point with band energies, 3 runs (42 atoms, 72 k-points, spin-polarised): from 58 s (bands at 20 k-points) to 93 s (bands at 52 k-points) on 16 vCPUs (AMD EPYC), summing to 3.6 min.", "PBEsol+U DFPT Γ-point phonons, permittivity and Born charges with their ground state (42 atoms, 36 k-points, further k-points of its own for the field's response, spin-polarised): 32 min on 16 vCPUs (Intel Xeon).", "Together these used 69 vCPU-hours."]}}